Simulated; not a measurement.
{"formula": "ThCoBN", "space_group": "P4/nmm", "property": "relaxed structure and formation energy", "method": {"name": "r²SCAN", "program": "our DFT code", "known_error": "On compounds other than oxides and halides in our tests, it missed measured formation enthalpies by 0.06 eV per atom and volumes by 1.6% on average. Its competing phases and elements may have used any of our builds. Put on one zero, their energies agreed within 0.13 meV per atom in nine of ten, but about one magnetic run in fifty ended in another state."}, "notes": ["A learned potential took the relaxation's first steps, and DFT finished it. No distortion of lower symmetry was looked for, except any that an order of spins or orbitals brings, so the crystal may be unstable against one.", "The values with spin–orbit coupling rest on a further run, with no atom moved. All the others leave it out. In our tests on ThN and ThTe, the coupling raised the formation energy by 0.01 eV per atom in our DFT code, but by 0.06 and 0.03 in VASP.", "The hull is built from a list of measured and predicted phases of these elements, in the same method. Most of those were relaxed by a learned potential and then loosely by DFT, which in a few left the potential's cell as it was.", "In our tests the cohesive energies of 22 transition metals missed by 0.4 eV per atom on average, and a compound carries its elements' errors in proportion.", "In our tests the cohesive energies of Th to Cm missed by up to 1 eV per atom.", "The states at the Fermi level are averaged over about 0.1 eV.", "Our list of phases has no other structure of this formula, so none was compared.", "Thorium has no stable isotope, so this crystal is radioactive."], "values": {"formation_energy_eV_per_atom": -1.07, "energy_above_hull_meV_per_atom": 0, "cohesive_energy_eV_per_atom": 6.48, "band_gap_eV": 0.0, "states_at_fermi_level_per_eV_per_atom": 0.36, "unenhanced_sommerfeld_coefficient_mJ_per_K2_per_mol_of_atoms": 0.84, "density_g_per_cm3": 10.6, "volume_Å3_per_atom": 12.37, "magnetic_order": "none", "formation_energy_with_spin_orbit_eV_per_atom": -1.07, "band_gap_with_spin_orbit_eV": 0.0, "states_at_fermi_level_with_spin_orbit_per_eV_per_atom": 0.36, "dimensions_of_bonding": 3, "is_polar": false, "nearest_neighbours_Å": {"B–N": 1.54, "Co–B": 2.1, "Th–N": 2.5}, "neighbours": {"Th": "5 N (1 at 2.50 and 4 at 2.60 Å), 5 B (4 at 2.88 and 1 at 3.35 Å), 4 Co at 2.95 Å and 8 Th (4 at 3.66 and 4 at 3.79 Å)", "Co": "4 B at 2.10 Å, 4 Co at 2.59 Å and 4 Th at 2.95 Å [CoB₄ tetrahedron, angles 104 to 121°]", "B": "1 N at 1.54 Å and 4 Co at 2.10 Å", "N": "1 B at 1.54 Å and 5 Th (1 at 2.50 and 4 at 2.60 Å)"}, "lowest_mixture_of_other_formulas": [{"formula": "Co2Th3B2N3", "space_group": "I4/mmm", "share_of_atoms": 0.78, "formation_energy_eV_per_atom": -1.199, "structure_is_from": "Alexandria"}, {"formula": "ThCo12B6", "space_group": "R-3m", "share_of_atoms": 0.135, "formation_energy_eV_per_atom": -0.273, "structure_is_by_analogy": true}, {"formula": "ThCoB4", "space_group": "I4/mmm", "share_of_atoms": 0.053, "formation_energy_eV_per_atom": -0.623, "structure_is_by_analogy": true}, {"formula": "BN", "space_group": "P6_3/mmc", "share_of_atoms": 0.032, "formation_energy_eV_per_atom": -1.379, "structure_is_from": "the Materials Project"}], "energy_above_that_mixture_meV_per_atom": -21}, "structure": {"origin_choice": 2, "cell": {"a": 3.657, "c": 7.398}, "sites": [["Th", "2c", 0.25, 0.25, 0.3125], ["Co", "2a", 0.75, 0.25, 0], ["B", "2c", 0.25, 0.25, 0.8594], ["N", "2c", 0.25, 0.25, 0.6507]], "relaxed_in": "r²SCAN", "before_relaxation": {"source": "a calculated one from the Open Quantum Materials Database", "space_group": "P4/nmm", "origin_choice": 2, "cell": {"a": 3.662, "c": 7.407}, "sites": [["Th", "2c", 0.25, 0.25, 0.315], ["Co", "2a", 0.75, 0.25, 0], ["B", "2c", 0.25, 0.25, 0.8585], ["N", "2c", 0.25, 0.25, 0.651]]}}, "notes_on_the_results": {"notes": ["Through its 5 N, Th shares edges with 8 Th, and corners with 4 Th (Th–N–Th 168°). That count leaves out Co and B.", "The formation energy is relative to fcc Th, ferromagnetic fcc Co (lower in r²SCAN than its usual form), α-rhombohedral B and N₂ molecules.", "The relaxed crystal is itself among the listed phases, one from Alexandria.", "No lower state came from starting with parallel or opposed spins."]}, "run_times": {"relaxation_and_ground_state": ["The learned potential PET-OMat, first guess at the structure, which DFT may not use (8 atoms): 10 s on 4 vCPUs (AMD EPYC).", "Our DFT code, r²SCAN single point, 11 runs: from 4 s (8 atoms, 300 k-points, light settings) to 17 s (16 atoms, 196 k-points, spin-polarised, light settings) on 4 vCPUs (AMD EPYC), summing to 94 s.", "Our DFT code, r²SCAN single point, 2 runs (16 atoms, spin-polarised, light settings): 7 s (200 k-points) and 8 s (150 k-points) on 16 vCPUs (AMD EPYC).", "Our DFT code, r²SCAN relaxation (8 atoms, 384 k-points, 7 steps): 11 s on 4 vCPUs (AMD EPYC).", "Our DFT code, r²SCAN relaxation (8 atoms, 968 k-points, 4 steps): 6 s on 16 vCPUs (AMD EPYC).", "Our DFT code, r²SCAN single point with band energies (8 atoms, 432 k-points, bands at 205 k-points): 11 s on 4 vCPUs (AMD EPYC).", "Our DFT code, r²SCAN single point with density of states (8 atoms, 216 k-points, 1,728-point k-mesh for the density of states): 7 s on 4 vCPUs (AMD EPYC).", "Our DFT code, r²SCAN+SOC single point with density of states (8 atoms, 216 k-points, 1,728-point k-mesh for the density of states): 10 s on 16 vCPUs (AMD EPYC).", "Together these used 17 vCPU-minutes."]}}